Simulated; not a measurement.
{"formula": "Ba5Ga6", "space_group": "Cmmm", "property": "orbital make-up of the electronic states", "method": {"name": "r²SCAN, with Löwdin's projections of the states", "program": "our DFT code", "known_error": "In our tests on 61 crystals, our DFT code and VASP agreed within 0.05 eV on a centre and 1 point on a share nine times in ten, but another choice of orbitals often changes a share by 10 to 60% of itself, and typically moves a centre by 0.1 eV, or by 0.3 for an early metal's d and 0.7 for a metal's p."}, "notes": ["Our DFT code projects the states on free atoms' orbitals, made orthogonal by Löwdin's method, and our own script averages over energy, so counts and shares are approximate.", "A shell's centre is the mean energy of the middle 80% of its filled states, over all its element's atoms, and its marks are the means around their 10% and 90% points. Its count includes its share of the bonds, so a formally empty shell has one too.", "Energies are from the Fermi level, and states are counted down to −17 eV. A shell may have gaps between its marks, so its centre is a mean and needn't be a level. Weight in a distant band can pull a mark far out, and the centre too.", "Densities of states are of both spins, and are converged to about 5%, except beside narrow peaks and in dips. Those at the Fermi level are averaged over about 0.1 eV, so beside a steep edge they take in its tail.", "The rest of the states lies in shells that aren't named, such as most elements' outer s, or in no orbital, as between the atoms. Most metals' empty p shells aren't projected on, so their neighbours' counts and shares take in part of that weight.", "The empty d shell of Ba is projected on for the shares, and not for the counts.", "The d shell of Ba is wide enough to take in part of the neighbours' states, so its weight at the Fermi level can be too high.", "These states are calculated without spin–orbit coupling, which would split Ba 5p."], "caution": "The crystal's structure or ground state is in some doubt; see the notes after the results.", "structure": {"cell": {"a": 4.46, "b": 33.593, "c": 4.974}, "sites": [["Ba", "2a", 0, 0, 0], ["Ba", "4i", 0, 0.3889, 0], ["Ba", "4j", 0, 0.1956, 0.5], ["Ga", "4i", 0, 0.271, 0], ["Ga", "4j", 0, 0.079, 0.5], ["Ga", "4j", 0, 0.4616, 0.5]], "relaxed_in": "r²SCAN", "starting_structure": "a calculated one from the Alexandria database"}, "values": {"filled_shells": {"Ba 5p": {"electrons_per_atom": 6.0, "centre_eV": -14.06, "lower_mark_eV": -14.4, "upper_mark_eV": -13.6}, "Ga 4s": {"electrons_per_atom": 1.3, "centre_eV": -5.82, "lower_mark_eV": -7.7, "upper_mark_eV": -2.9}, "Ga 4p": {"electrons_per_atom": 2.7, "centre_eV": -1.65, "lower_mark_eV": -6.9, "upper_mark_eV": -0.3}}, "states_at_the_fermi_level_per_eV_per_atom": 0.44, "mean_states_per_eV_per_atom_in_ranges_from_the_fermi_level": {"−1.5 to 0 eV": 0.78, "−0.3 to 0 eV": 0.66, "0 to 0.3 eV": 0.75, "0 to 1.5 eV": 0.72}, "shares_at_the_fermi_level_percent": {"Ga 4p": 51, "Ba 5d": 39, "Ga 4s": 1, "the rest": 9}, "states_at_the_fermi_level_per_eV_per_atom_of_its_element": {"Ba 5d": 0.38, "Ga 4s": 0.008, "Ga 4p": 0.41}}, "ground_state": {"method": "r²SCAN", "program": "our DFT code", "energy_above_hull_meV_per_atom": 34, "magnetic_order": "antiferromagnetic", "kind_of_order_is_decided_in_this_method": false}, "notes_on_the_results": {"notes": ["Within 1.5 eV of the Fermi level the density of states, per eV and atom and averaged over about 0.1 eV, is highest (1.16) at −0.55 eV. It stays above half of that from −1.53 to −0.08 eV, which reaches beyond those 1.5 eV. Within 1.5 eV of the Fermi level it is lowest (0.44) at the Fermi level.", "The remaining notes are on the crystal's structure and ground state.", "The crystal lies 34 meV per atom above another structure of this formula, one from the Materials Project in space group P6_3/mcm.", "Only some starts reach its moments, and DFT often gives such a metal moments that the real one lacks, so this one's may not be real."]}, "run_times": {"this_property": ["Our DFT code, r²SCAN single point with density of states, 6 runs (11 atoms, 2,925-point k-mesh for the density of states, spin-polarised): from 11 min (448 k-points) to 20 min (1,584 k-points) on 16 vCPUs, summing to 93 min.", "Of these, the runs added for the analysis of the shells (methods run: r²SCAN) used 12 vCPU-hours.", "Of these, the runs added for the analysis of the Fermi level (methods run: r²SCAN) used 13 vCPU-hours.", "A calculation may also rest on runs that weren't added for it."]}}